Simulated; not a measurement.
{"formula": "Nb4SnGeB2", "space_group": "P-6m2", "property": "plasma frequency and Fermi velocity", "method": {"name": "r²SCAN", "program": "The DFT code and BoltzTraP2 26.3.1", "known_error": "In our tests on 28 metals, its plasma frequencies missed the measured ones by 13% in the median and were mostly too high, most of all in the magnets Fe and FeSn, at 1.7 and 2.6 times the measured."}, "notes": ["BoltzTraP2 interpolated the bands from 882 irreducible k-points. The sums over the Fermi surface are at 300 K, without spin–orbit coupling. The plasma frequency is Drude's, unscreened. All electrons are taken to have one mean free path λ, which isn't calculated. Correlations that make electrons heavier are left out.", "The remaining notes are on the crystal's structure and ground state.", "r²SCAN puts grey tin, the reference for Sn, about 0.1 eV per atom too far below white tin, the metal (against the real difference in Mehl et al., arXiv:2010.07168). So a metal's formation energy can be about 0.1 eV too high for each Sn atom, as our fit to measured intermetallics also finds, with a wide scatter. That changes its energy above the hull only where elemental Sn is a competing phase."], "values": {"plasma_frequency_eV": 3.76, "rms_fermi_velocity_1e5_m_per_s": 4.16, "resistivity_times_mean_free_path_1e-16_ohm_m2": 16.3, "lowest_plasma_frequency_eV": 3.6, "highest_plasma_frequency_eV": 3.84, "resistivity_times_mean_free_path_along_best_axis_1e-16_ohm_m2": 14.7, "resistivity_times_mean_free_path_along_worst_axis_1e-16_ohm_m2": 21.2}, "structure": {"cell": {"a": 3.306, "c": 13.245}, "sites": [["Nb", "2g", 0, 0, 0.3558], ["Nb", "2h", "1/3", "2/3", 0.1704], ["Sn", "1a", 0, 0, 0], ["Ge", "1d", "1/3", "2/3", 0.5], ["B", "2i", "2/3", "1/3", 0.2626]], "relaxed_in": "r²SCAN", "starting_structure": "a calculated one from the Open Quantum Materials Database"}, "ground_state": {"method": "r²SCAN", "program": "dft", "energy_above_hull_meV_per_atom": 102, "magnetic_order": "none"}, "notes_on_the_results": {"notes": ["The plasma frequency is 3.84 eV in the ab plane and 3.60 along c, with a root mean square of 3.76. On their own k-mesh, these sums have 0.49 states per eV and atom at the Fermi level.", "The resistivity times λ is 14.7 × 10⁻¹⁶ Ω m² in the ab plane and 21.2 along c, with a harmonic mean of 16.3."]}, "run_times": {"this_property": ["r²SCAN single point with band energies, 2 runs (8 atoms, 432 k-points): 14 s (bands at 72 k-points) and 19 s (bands at 132 k-points) on 4 vCPUs (AMD EPYC).", "r²SCAN single point with band energies, 5 runs (8 atoms, 432 k-points): from 11 s (bands at 320 k-points) to 22 s (bands at 882 k-points) on 16 vCPUs (AMD EPYC), summing to 78 s.", "BoltzTraP2, band interpolation and Boltzmann transport, 4 runs (8 atoms, 8 bands): from 6 s (72 irreducible k-points) to 11 s (882 irreducible k-points) on 4 vCPUs (Intel Xeon), summing to 31 s.", "Together these used 25 vCPU-minutes."]}}